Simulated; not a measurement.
{"series": "Substitutional Zn at the 90° Shockley partial (double period) in diamond-cubic elements", "what_changes": "the host", "about": "These values are gathered from the members' own records, and the series may have further members that aren't given here. A pair of members is compared in the methods that have both. The methods disagree on it if two put it in opposite orders, each by more than any stated margin, and it's otherwise too close to tell if one is within that margin. Signs are counted likewise. A percentage is null where the mean size is within the margin. Agreement between methods doesn't show that they're right.", "quantities": [{"quantity": "the binding energy at the best place found, with the Fermi level at mid-gap unless a note says otherwise, in eV (positive for attraction)", "methods_and_checks": ["Plane-wave PAW DFT, on periodic arrays of dislocations 1 to 4 nm apart. r²SCAN relaxed the structures, and the other methods are single points. This kind of calculation missed its small check against measurements. In Si, r²SCAN binds neutral O 44% and neutral B 90% more strongly than measured, and neutral Au 53% more weakly, though measurements average over sites. A weaker check of sites, mostly against images of nitride alloys, passed with 9 of 10: in eight cases in GaN, AlN and diamond (four from one experiment) r²SCAN puts the solute on the observed side of the core, as its size alone would, and in GaN it picks the dislocation that gathers more Al, but not the one that gathers more Mg. Binding energies in other hosts, and the charge levels, are unchecked."], "members": [{"member": "Si", "note": "Its charge is 0 at the core and −1 in the perfect crystal.", "r²SCAN": 0.8, "HSE06": 0.87, "dielectric-dependent r²SCAN hybrid": 0.81}, {"member": "Ge", "note": "Its charge is −2 at the core and −2 in the perfect crystal. Its record lists doubts.", "r²SCAN": 0.49, "HSE06": 0.56, "dielectric-dependent r²SCAN hybrid": 0.52}], "agreement": {"margin": 0.03, "all methods": {"on_each_member's_sign": {"agree": 2, "disagree": 0}, "on_each_pair's_order": {"agree": 1, "disagree": 0}}, "HSE06 against r²SCAN": {"on_each_member's_sign": {"agree": 2, "disagree": 0}, "on_each_pair's_order": {"agree": 1, "disagree": 0}, "mean_difference": 0.07, "mean_absolute_difference_as_percent_of_the_mean_size": 10.9, "mean_absolute_difference_in_changes_between_members_as_percent_of_their_mean_size": 0.0}, "dielectric-dependent r²SCAN hybrid against r²SCAN": {"on_each_member's_sign": {"agree": 2, "disagree": 0}, "on_each_pair's_order": {"agree": 1, "disagree": 0}, "mean_difference": 0.02, "mean_absolute_difference_as_percent_of_the_mean_size": 3.1, "mean_absolute_difference_in_changes_between_members_as_percent_of_their_mean_size": 6.5}}}]}